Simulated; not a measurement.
{"formula": "AgGaS2", "space_group": "I-42d", "property": "the optical frequencies, with the atoms that move in each", "method": {"name": "lattice dynamics at Γ, starting from the crystal as relaxed in LDA", "program": "our DFT code", "run_in": "LDA", "as_run": ["Our DFT code calculated the vibrations at Γ by perturbation theory in LDA, for the relaxed crystal."], "in_general": "The harmonic frequencies at the zone centre of the primitive cell are calculated in the ground state's own method and magnetic order, for a metal or an insulator. They leave out the longitudinal shift, anharmonicity and the rest of the zone, so they can't show that a crystal is stable. Against 15 or more crystals' measurements, r²SCAN's and HSE06's highest frequency was typically 2 or 3% off, more if soft. Our DFT code gives the force constants, or VASP the forces on displaced atoms, from which our own scripts take them. The scripts impose the crystal's symmetry and the acoustic sum rule, and find the modes."}, "notes": ["Our DFT code calculated the vibrations at Γ by perturbation theory in LDA, for the relaxed crystal."], "structure": {"cell": {"a": 5.576, "c": 10.428}, "sites": [["Ag", "4a", 0, 0, 0], ["Ga", "4b", 0, 0, 0.5], ["S", "8d", 0.2798, 0.25, 0.125]], "relaxed_in": "LDA", "starting_structure": "a measured one from the Crystallography Open Database"}, "values": {"lowest_optical_vibration_at_Γ_in_cm⁻¹": 38, "highest_vibration_at_Γ_without_the_longitudinal_shift_in_cm⁻¹": 362}, "notes_on_the_results": {"notes": ["Optical vibrations at Γ in cm⁻¹, each with the element that has the largest share of its kinetic energy: 38 (×2, 80% Ag), 67 (88% Ag), 70 (45% Ag), 102 (×2, 52% Ga), 161 (×2, 56% Ga), 189 (73% Ga), 228 (81% S), 248 (×2, 83% S), 271 (100% S), 303 (100% S), 323 (×2, 64% S), 340 (79% S), 351 (100% S), 361 (×2, 81% S), 362 (81% S). In a polar crystal these are the transverse frequencies.", "Each element's frequency in cm⁻¹, if one of its atoms moved in every primitive cell, all in step, with the other atoms held, as a root mean square over sites and directions: Ag 100, Ga 203 and S 288. The root mean square of all the frequencies at Γ, with the three acoustic ones as zero, is 233 cm⁻¹."]}, "run_times": {"this_calculation": ["Our DFT code, LDA DFPT Γ-point phonons with their ground state, 2 runs (8 atoms): 1.9 min (147 k-points) and 2.0 min (600 k-points) on 16 vCPUs (Intel Xeon)."]}}